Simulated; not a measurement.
{"formula": "HfTe3O8", "space_group": "Ia-3", "property": "elastic stiffness", "method": {"name": "r²SCAN, from the stresses under small strains with the atoms relaxed, at 0 K", "program": "dft", "known_error": "In our tests of r²SCAN on semiconductors and insulators without moments, the bulk modulus was typically 6% from the measured one (167 crystals), and the shear modulus 4%, mostly too high (57)."}, "notes": ["The values leave out spin–orbit coupling.", "The remaining notes are on the crystal's structure and ground state.", "The gap in r²SCAN is typically 20 to 30% too narrow, by our tests.", "With spin–orbit coupling a gap in r²SCAN is usually too narrow, so it needn't be nearer the real one than the gap without."], "caution": "Some of these results are doubtful; see the notes after them.", "structure": {"cell": {"a": 11.356}, "sites": [["Hf", "8a", 0, 0, 0], ["Te", "24d", 0.203, 0, 0.25], ["O", "16c", 0.1671, 0.1671, 0.1671], ["O", "48e", 0.0635, 0.139, 0.5989]], "relaxed_in": "r²SCAN", "starting_structure": "a measured one from the Crystallography Open Database"}, "values": {"bulk_modulus_GPa": null, "shear_modulus_GPa": null, "young_modulus_GPa": null, "poisson_ratio": null, "elastically_stable": null, "elastic_constants_GPa": null, "density_g_per_cm3": 6.25}, "ground_state": {"method": "r²SCAN", "program": "dft", "energy_above_hull_meV_per_atom": 0, "magnetic_order": "none"}, "notes_on_the_results": {"notes": ["A strain of about 1% moves atoms by up to 0.24 Å, and that cell ends about 3 meV per atom below the relaxed crystal. So the crystal is unstable, or only a small barrier keeps it from a lower structure, and there are no reliable elastic constants. Atoms of the site Te move furthest, one of them roughly along b, under the strain ε₃ = +1%, ε₆ = −1.5%.", "A linear fit to the stresses all the same gives, in GPa, C₁₁ = 90.0, C₁₂ = −4.9, C₄₄ = 6.8 (atoms relaxed under strains of about 1%). Hill's mean of those gives a bulk modulus of 26.7 GPa and a shear modulus of 16.6 GPa. These numbers may be far off, and don't count as results.", "That fit includes the lower structure's stress, so its numbers aren't this crystal's.", "The remaining notes are on the crystal's structure and ground state.", "The ground state's band edges weren't searched for again with spin–orbit coupling, so its gap with that may be too wide."]}, "run_times": {"this_property": ["r²SCAN relaxation in a fixed cell for the elastic constants, 2 runs (48 atoms, 3×3×3 k-mesh, 10 steps): 81 s to 1.9 min each on 16 vCPUs (AMD EPYC)."]}}